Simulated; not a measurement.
{"formula": "CoSbS", "space_group": "Pbca", "property": "band gap under pressure", "method": {"name": "r²SCAN, from cells of slightly less and more volume with the shape and atoms relaxed, at 0 K", "program": "dft", "known_error": "In our tests of r²SCAN on nine mostly stiff crystals without moments, the gap's dE/d ln V was on average 1.0 eV from the measured one and its dE/dP 7 meV per GPa, though a soft crystal's error per GPa can be many times that."}, "notes": ["The slopes leave out spin–orbit coupling, which can change them."], "caution": "Some of these results are doubtful; see the notes after them.", "structure": {"cell": {"a": 5.845, "b": 5.924, "c": 11.669}, "sites": [["Co", "8c", 0.0152, 0.1801, 0.1401], ["Sb", "8c", 0.1297, 0.1916, 0.9305], ["S", "8c", 0.1254, 0.5563, 0.1859]], "relaxed_in": "r²SCAN", "starting_structure": "a calculated one from the Materials Project"}, "values": {"gap_slope_with_pressure_meV_per_GPa": -8.9, "gap_slope_with_log_volume_eV": 1.03, "least_direct_gap_slope_with_log_volume_eV": 0.89, "hydrostatic_bulk_modulus_GPa": 116}, "ground_state": {"method": "r²SCAN", "program": "dft", "energy_above_hull_meV_per_atom": 50, "band_gap_eV": 0.5, "band_gap_with_spin_orbit_eV": 0.51, "magnetic_order": "none"}, "notes_on_the_results": {"notes": ["With 2% less and more volume (steps of 0.02 in ln V), and the shape and atoms relaxed, the pressure changes by +2.44 and −2.20 GPa, which is a bulk modulus of 116 GPa. Each 1% of volume changes a by 0.30%, b by 0.39% and c by 0.32%.", "The r²SCAN gap changes by −20 meV when squeezed and by +21 meV when stretched, so dE/d ln V is 1.03 eV and dE/dP is −8.9 meV per GPa.", "The least direct gap changes by −17 meV when squeezed and by +18 meV when stretched, so its dE/d ln V is 0.89 eV and its dE/dP is −7.7 meV per GPa.", "A slope of under 1 eV in the volume is within the method's error, so even its sign is unsure.", "The remaining notes are on the crystal's structure and ground state.", "The crystal lies 50 meV per atom above another structure of this formula, a measured one (COD 9004094) in space group Pbca too but with its atoms arranged differently.", "In r²SCAN, a gap as narrow as this crystal's is often half the real one, or less."]}, "run_times": {"this_property": ["r²SCAN relaxation in a fixed cell, 6 runs (24 atoms, 100 k-points): from 22 s (2 steps) to 31 s (4 steps) on 16 vCPUs (AMD EPYC), summing to 2.7 min.", "r²SCAN single point with band energies, 3 runs (24 atoms, 64 k-points, bands at 31 k-points): 14 to 16 s each on 16 vCPUs (AMD EPYC), summing to 46 s.", "Together these used 55 vCPU-minutes."]}}